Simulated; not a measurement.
{"formula": "Rb2AuHCl6", "space_group": "I4/mmm", "property": "relaxed structure and formation energy", "method": {"name": "r²SCAN+rVV10", "program": "dft"}, "notes": ["A learned potential took the relaxation's first steps, and DFT finished it. No distortion of lower symmetry was looked for, except any that an order of spins or orbitals brings, so the crystal may be unstable against one.", "The values with spin–orbit coupling rest on a further run, with no atom moved. All the others leave it out.", "The hull is built from a list of measured and predicted phases of these elements, in the same method. Most of those were relaxed by a learned potential and then loosely by DFT, which in a few left the potential's cell as it was.", "In our tests the cohesive energies of 22 transition metals missed by 0.4 eV per atom on average, and a compound carries its elements' errors in proportion.", "A label such as Cl1 counts that element's sites, in the structure's order.", "The formation energy is relative to bcc Rb, fcc Au, H₂ molecules and Cl₂ molecules.", "Our list of phases has no other structure of this formula, so none was compared.", "In our tests on compounds of Rh, Ir, Pd, Pt or Au with oxygen or a halogen, the gap in r²SCAN+rVV10 was typically 30 to 50% narrower than HSE06's, which may itself be too wide."], "structure": {"cell": {"a": 7.421, "c": 9.385}, "sites": [["Rb", "4d", 0, 0.5, 0.25], ["Au", "2a", 0, 0, 0], ["H", "2b", 0, 0, 0.5], ["Cl", "4e", 0, 0, 0.3334], ["Cl", "8h", 0.2192, 0.2192, 0]], "relaxed_in": "r²SCAN+rVV10", "before_relaxation": {"source": "a calculated one from the Alexandria database", "space_group": "I4/mmm", "cell": {"a": 7.744, "c": 9.094}, "sites": [["Rb", "4d", 0, 0.5, 0.25], ["Au", "2a", 0, 0, 0], ["H", "2b", 0, 0, 0.5], ["Cl", "4e", 0, 0, 0.3303], ["Cl", "8h", 0.2134, 0.2134, 0]]}}, "values": {"formation_energy_eV_per_atom": -1.306, "energy_above_hull_meV_per_atom": 6, "cohesive_energy_eV_per_atom": 2.87, "band_gap_eV": 1.79, "gap_is_direct": false, "least_direct_gap_eV": 1.85, "density_g_per_cm3": 3.74, "volume_Å3_per_atom": 25.84, "magnetic_order": "none", "formation_energy_with_spin_orbit_eV_per_atom": -1.311, "band_gap_with_spin_orbit_eV": 1.78, "least_direct_gap_with_spin_orbit_eV": 1.81, "dimensions_of_bonding": 3, "is_polar": false, "nearest_neighbours_Å": {"H–Cl": 1.56, "Au–Cl": 2.3, "Rb–Cl": 3.53}, "neighbours": {"Rb": "12 Cl (8 at 3.53 and 4 at 3.79 Å) [distorted RbCl₁₂ cuboctahedron]", "Au": "6 Cl (4 at 2.30 and 2 at 3.13 Å) [AuCl₄ square]", "H": "2 Cl at 1.56 Å (180° apart)", "Cl1": "1 H at 1.56 Å, 1 Au at 3.13 Å and 4 Rb at 3.79 Å", "Cl2": "1 Au at 2.30 Å and 4 Rb at 3.53 Å"}, "lowest_mixture_of_other_formulas": [{"formula": "RbAuCl4", "space_group": "C2/c", "share_of_atoms": 0.6, "formation_energy_eV_per_atom": -1.184, "structure_is_from": "the Materials Project"}, {"formula": "RbHCl2", "space_group": "I4/mcm", "share_of_atoms": 0.4, "formation_energy_eV_per_atom": -1.505, "structure_is_from": "OQMD"}], "energy_above_that_mixture_meV_per_atom": 6}, "notes_on_the_results": {"notes": ["No moments survive from a start with parallel spins.", "The band gap is indirect, from the zone-boundary point k = (0.5, 0, 0.5) to the zone-boundary point k = (0.5, 0.5, 0.5). The least direct gap lies at the zone-boundary point k = (0.5, 0.5, 0.5). Here k is in the reciprocal axes of the conventional cell."], "on_the_method": {"known_error": "On compounds with a large volume per atom in our tests, it missed measured formation enthalpies by 0.06 eV per atom and volumes by 1.7% on average. Its competing phases and elements may have used any of our builds. Put on one zero, their energies agreed within 0.13 meV per atom in nine of ten, but about one magnetic run in fifty ended in another state."}}, "run_times": {"relaxation_and_ground_state": ["The learned potential PET-MAD, first guess at the structure, which DFT may not use (10 atoms): 9 s on 4 vCPUs (AMD EPYC).", "r²SCAN+rVV10 single point, 2 runs (10 atoms): 10 s (45 k-points, spin-polarised) and 10 s (3×3×3 k-mesh) on 4 vCPUs (Intel Xeon).", "r²SCAN+rVV10 relaxation (10 atoms, 45 k-points, 6 steps): 11 s on 4 vCPUs (Intel Xeon).", "r²SCAN+rVV10 relaxation (10 atoms, 144 k-points, 2 steps): 15 s on 16 vCPUs (Intel Xeon).", "r²SCAN+rVV10 single point with band energies, 2 runs (10 atoms, 45 k-points): 15 s (bands at 38 k-points) and 21 s (bands at 43 k-points) on 4 vCPUs (Intel Xeon).", "r²SCAN+rVV10+SOC single point with band energies (10 atoms, 3×3×3 k-mesh, bands at 10 k-points): 11 s on 16 vCPUs (Intel Xeon).", "Together these used 12 vCPU-minutes."]}}